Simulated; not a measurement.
{"formula": "Sr2InGaSe5", "space_group": "Cmc2_1", "property": "relaxed structure and formation energy", "method": {"name": "r²SCAN+rVV10", "program": "dft"}, "notes": ["A learned potential took the relaxation's first steps, and DFT finished it. No distortion of lower symmetry was looked for, except any that an order of spins or orbitals brings, so the crystal may be unstable against one.", "The hull is built from a list of measured and predicted phases of these elements, in the same method. Most of those were relaxed by a learned potential and then loosely by DFT, which in a few left the potential's cell as it was.", "A label such as Sr1 counts that element's sites, in the structure's order.", "Our list of phases has no other structure of this formula, so none was compared.", "The gap in r²SCAN+rVV10 is typically 20 to 30% too narrow, by our tests."], "values": {"formation_energy_eV_per_atom": -1.461, "energy_above_hull_meV_per_atom": 19, "cohesive_energy_eV_per_atom": 4.02, "band_gap_eV": 1.55, "gap_is_direct": false, "least_direct_gap_eV": 1.68, "density_g_per_cm3": 5.32, "volume_Å3_per_atom": 26.17, "magnetic_order": "none", "dimensions_of_bonding": 3, "is_polar": true, "nearest_neighbours_Å": {"Ga–Se": 2.36, "In–Se": 2.61, "Sr–Se": 3.09}, "neighbours": {"Sr1 and Sr2": "8 Se at 3.09 to 3.78 Å [more Se from 4.38 Å]", "In": "6 Se (5 at 2.61 to 2.81 and 1 at 3.34 Å)", "Ga": "4 Se (1 at 2.36, 2 at 2.45 and 1 at 2.46 Å) [GaSe₄ tetrahedron, angles 99 to 116°]", "Se1": "2 Ga at 2.45 Å (110° apart), 1 In at 3.34 Å and 2 Sr at 3.39 and 3.46 Å", "Se2": "2 In at 2.72 Å (95° apart) and 3 Sr (2 at 3.16 and 1 at 3.21 Å)", "Se3": "1 Ga at 2.46 Å, 2 In at 2.81 Å and 3 Sr (2 at 3.46 and 1 at 3.78 Å)", "Se4": "1 In at 2.61 Å and 4 Sr (2 at 3.09 and 2 at 3.12 Å)", "Se5": "1 Ga at 2.36 Å and 4 Sr (2 at 3.10 and 2 at 3.14 Å)"}, "shortest_distances_of_other_pairs_Å": {"In–Ga": 3.77, "Sr–Ga": 3.96, "Sr–In": 3.97}, "lowest_mixture_of_other_formulas": [{"formula": "SrIn2Se4", "space_group": "Fddd", "share_of_atoms": 0.389, "formation_energy_eV_per_atom": -1.206, "structure_is_from": "the Materials Project"}, {"formula": "SrGa2Se4", "space_group": "Fddd", "share_of_atoms": 0.389, "formation_energy_eV_per_atom": -1.235, "structure_is_from": "OQMD"}, {"formula": "SrSe", "space_group": "Fm-3m", "share_of_atoms": 0.222, "formation_energy_eV_per_atom": -2.388, "structure_is_from": "the Materials Project"}], "energy_above_that_mixture_meV_per_atom": 19}, "structure": {"cell": {"a": 4.013, "b": 18.868, "c": 12.443}, "sites": [["Sr", "4a", 0, 0.1136, 0], ["Sr", "4a", 0, 0.1208, 0.3735], ["In", "4a", 0, 0.2213, 0.6537], ["Ga", "4a", 0, 0.4385, 0.2368], ["Se", "4a", 0, 0.0453, 0.627], ["Se", "4a", 0, 0.2835, 0.0059], ["Se", "4a", 0, 0.3155, 0.3011], ["Se", "4a", 0, 0.3581, 0.6839], ["Se", "4a", 0, 0.4974, 0.404]], "relaxed_in": "r²SCAN+rVV10", "before_relaxation": {"source": "a calculated one from the Alexandria database", "space_group": "Cmc2_1", "cell": {"a": 4.057, "b": 19.372, "c": 12.529}, "sites": [["Sr", "4a", 0, 0.1128, 0], ["Sr", "4a", 0, 0.1179, 0.3745], ["In", "4a", 0, 0.224, 0.6509], ["Ga", "4a", 0, 0.4379, 0.2314], ["Se", "4a", 0, 0.0428, 0.6215], ["Se", "4a", 0, 0.2816, 0.0012], ["Se", "4a", 0, 0.3169, 0.2957], ["Se", "4a", 0, 0.3583, 0.6839], ["Se", "4a", 0, 0.4957, 0.4008]]}}, "notes_on_the_results": {"notes": ["Through its 8 Se, Sr1 shares faces with 3 Sr, edges with 3 Sr, 3 In and 2 Ga, and corners with 4 Sr, 3 In and 2 Ga. Through its 8 Se, Sr2 shares faces with 3 Sr and 1 In, edges with 3 Sr and 2 In, and corners with 4 Sr, 2 In and 5 Ga. Through its 6 Se, In shares a face with 1 Sr, edges with 5 Sr, 2 In and 2 Ga, and corners with 5 Sr. Through its 4 Se, Ga shares edges with 2 Sr and 2 In, and corners with 7 Sr and 2 Ga (Ga–Se–Ga 110°).", "The formation energy is relative to fcc Sr (ferromagnetic in r²SCAN+rVV10, unlike the real metal; the moments lower that metal by about 8 meV per Sr atom), fcc In, α-Ga and trigonal Se.", "No moments survive from a start with parallel spins.", "The band gap is indirect, from Γ to the zone-boundary point k = (0, 1, 0). The least direct gap lies at a point near k = (0, 0.76, 0). Here k is in the reciprocal axes of the conventional cell."], "on_the_method": {"known_error": "On compounds with a large volume per atom in our tests, it missed measured formation enthalpies by 0.06 eV per atom and volumes by 1.7% on average. Its competing phases and elements may have used any of our builds. Put on one zero, their energies agreed within 0.13 meV per atom in nine of ten, but about one magnetic run in fifty ended in another state."}}, "run_times": {"relaxation_and_ground_state": ["The learned potential PET-MAD, first guess at the structure, which DFT may not use (18 atoms): 21 s on 4 vCPUs (AMD EPYC).", "r²SCAN+rVV10 single point (18 atoms, 20 k-points, spin-polarised): 30 s on 4 vCPUs (AMD EPYC).", "r²SCAN+rVV10 single point (18 atoms, 80 k-points): 15 s on 16 vCPUs (AMD EPYC).", "r²SCAN+rVV10 relaxation (18 atoms, 20 k-points, 8 steps): 21 s on 16 vCPUs (AMD EPYC).", "r²SCAN+rVV10 single point with band energies (18 atoms, 20 k-points, bands at 48 k-points): 22 s on 16 vCPUs (AMD EPYC).", "r²SCAN+rVV10 single point with band energies, 2 runs (18 atoms, 20 k-points): 20 s (bands at 8 k-points) and 24 s (bands at 9 k-points) on 4 vCPUs (AMD EPYC).", "Together these used 22 vCPU-minutes."]}}